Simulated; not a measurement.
{"formula": "Al2SiO5", "space_group": "Pnma", "property": "point defect", "of": {"defect": "N on O's site", "site": ["O", "8d", 0.2227, 0.0143, 0.8742]}, "method": {"name": "r²SCAN supercell at one k-point, searched from several starting structures in PBEsol, relaxed in VASP, given its energies by single points in our DFT code, corrected for its size, and set against HSE06's band edges", "program": "VASP 6.6.1 for the supercells' structures, with our DFT code for their energies, our DFT code for the band edges and the permittivity, and pydefect 0.10.1 for the correction", "known_error": "Twenty-four acceptors' levels were 0.26 eV from measured ones on average, and mostly too deep; formation energies were 0.5 eV off for Schottky and Frenkel pairs, nearly all in halides, and a like calculation of neutral oxygen vacancies was 0.8 eV off. All those tests but the oxygen vacancies' had VASP's energies for the supercells, and not our DFT code's. The cells weren't relaxed again in our DFT code, which would usually change the energies only slightly. A capture's relaxation and emission peak are more sensitive to that."}, "notes": ["The remaining notes are on the crystal's structure and ground state.", "The gap in r²SCAN is typically 20 to 30% too narrow, by our tests."], "caution": "Some of these results are doubtful; see the notes after them.", "structure": {"cell": {"a": 7.68, "b": 5.767, "c": 7.499}, "sites": [["Al", "4a", 0, 0, 0], ["Al", "4c", 0.1549, 0.25, 0.3575], ["Si", "4c", 0.3403, 0.25, 0.8464], ["O", "4c", 0.0017, 0.25, 0.5231], ["O", "4c", 0.0665, 0.25, 0.1431], ["O", "4c", 0.4091, 0.25, 0.6399], ["O", "8d", 0.2227, 0.0143, 0.8742]], "relaxed_in": "r²SCAN", "starting_structure": "a measured one from the Crystallography Open Database"}, "values": {"host_band_gap_eV": 7.07, "stable_charges": [0, -1], "further_charges_may_be_stable": true, "transition_levels": [{"charges": "0/-1", "above_valence_band_eV": 3.07, "below_conduction_band_eV": 4.0}], "formation_energy_with_fermi_level_at_valence_band_top_eV": {"0": 2.41, "-1": 5.49}, "formation_energy_with_fermi_level_in_mid_gap_eV": 1.95, "growth_for_these_energies": {"favours_the_defect": "most", "chemical_potentials_from_elements_at_0_K_eV": {"N": -1.03, "O": -3.69}, "in_equilibrium_with": ["N₂ gas at 1000 K and 1 bar", "solid Al₂O₃ from the Materials Project", "solid Si₂ON₂ from the Materials Project"]}, "unpaired_electrons": {"0": 1, "-1": 0}, "capture_of_a_carrier": {"charge_before": 0, "captures": "electron", "zero_phonon_line_eV": 4.0, "relaxation_energy_eV": 1.38, "mean_phonon_energy_meV": 89, "huang_rhys_factor": null, "classical_barrier_to_nonradiative_capture_eV": null, "emission_peak_if_radiative_eV": 2.62, "emission_width_at_300_K_eV": 0.85}}, "ground_state": {"method": "r²SCAN", "program": "our DFT code", "energy_above_hull_meV_per_atom": 0, "magnetic_order": "none"}, "notes_on_the_results": {"notes": ["Charges from +1 to −1 were calculated, in a supercell of 64 atoms whose images lie 9.5 Å apart. There, at one mean-value k-point, away from Γ, VASP relaxed ten defect structures with PBEsol, and then, with r²SCAN, the best at each charge that the defect held. A relaxation stops, often at its first step in the second functional, once it is predicted to gain under 4 meV more in the first or 8 meV in the second, and that gain is counted. One that runs out of steps may have up to 50 meV left. The size correction (after Kumagai and Oba) uses a static permittivity of 6.5 to 7.5 by axis. Of three sites it is on the one that is lowest at a charge of −1, by 0.07 and 0.96 eV in PBEsol. Its other charges were started only there, and on another site its levels may differ. Of the four sites that O has, only three were calculated.", "Aligned by the mean electrostatic potential, HSE06's valence-band top lies 0.90 eV below r²SCAN's, and its conduction-band bottom 0.20 eV above r²SCAN's, whose gap is 5.97 eV with the supercell's settings. Unless it is said below, a deep level stays put while those edges move, so its depth changes by that edge's shift.", "The formation energies and levels are from single points in our DFT code with r²SCAN, at the same k-point, on the structures that VASP relaxed: the perfect cell's and the defect's at charges of +1, 0 and −1. The elements' energies are our DFT code's too, as the chemical potentials are. The structures, the spins, the orbitals that decide which states count and the relaxation that follows a capture are VASP's. So are r²SCAN's own gap and band edges above.", "At a charge of −1, it has 1 Si at 1.64 Å and 2 Al at 1.78 to 1.85 Å, where O had 1 Si at 1.65 Å and 2 Al at 1.80 to 1.95 Å. At a charge of 0, with one unpaired electron and 76% of the atoms' spin on one N, it has 1 Si at 1.72 Å and 2 Al at 1.85 to 1.95 Å, where O had 1 Si at 1.65 Å and 2 Al at 1.80 to 1.95 Å. At a charge of +1, it has 1 Si at 1.73 Å and 2 Al at 1.87 to 1.95 Å, where O had 1 Si at 1.65 Å and 2 Al at 1.80 to 1.95 Å.", "At a charge of 0 the defect can capture an electron from the conduction-band bottom, which frees 4.00 eV. The atoms then move, by 1.3 amu^½ Å in mass-weighted distance, and give 1.38 eV to phonons, so the emission peaks at 2.62 eV. Of that relaxation, 0.51 eV is the correction for the cell's size, mostly for the ions' polarisation beyond it. The motion and its forces are only those within the cell. By the forces that set off that motion, the phonons' mean energy is 89 meV. That makes the band 0.82 eV wide at half its height in the cold, and 0.85 eV at 300 K. The classical barrier to capture and the Huang–Rhys factor are too sensitive to the small forces that were left on the initial structure to be given. Any error in HSE06's gap passes into these energies. Stiff modes rule the phonons' mean energy, so a Huang–Rhys factor made from it would be a lower bound. In our tests in GaN, this method's emission peaks were 0.15 to 0.9 eV too low.", "At a charge of +1, but for the move of the valence-band top to HSE06's, holes are bound hardly more deeply than in the perfect crystal, if at all, and may lie on the host. So that charge isn't counted. Whether a charge more positive than 0 is stable isn't known, since that turns on an energy that this method can't give.", "These numbers aren't settled, and are only for information. With the Fermi level at the valence-band top, the formation energy came out at 1.99 eV at a charge of +1. Counted from the valence-band top, the runs put the level (+1/0) at 0.42 eV.", "N₂ and O₂ are taken as no richer than at 1000 K and 1 bar, and all else is at 0 K. With the Fermi level less than 1.58 eV below the conduction-band bottom its energy is below zero, so it would form until it had pushed the Fermi level back.", "Only the nearest neighbours are listed, so longer bonds may be left out. HSE06 often makes so wide a gap too narrow, by a few tenths of an eV or, in the widest, by over 2 eV, so levels may lie further from one edge or both than is given, and one just inside the true gap may be missed. The edges' error also passes into the formation energies of charged states, and of those with a shallow or localised carrier.", "Another form of this crystal is 5 meV per atom lower, so this one may be unstable to a distortion that this supercell can't hold."]}, "run_times": {"this_property": ["Our DFT code, r²SCAN single point (32 atoms, 36 k-points): 11 s on 4 vCPUs (AMD EPYC).", "Our DFT code, HSE06 single point with band energies (32 atoms, 16 k-points, bands at 2 k-points): 62 s on 16 vCPUs (AMD EPYC).", "Our DFT code, r²SCAN single point with band energies (32 atoms, 54 k-points, bands at 4 k-points): 15 s on 4 vCPUs (AMD EPYC).", "Our DFT code, r²SCAN DFPT Γ-point phonons, permittivity and Born charges with their ground state (32 atoms, 36 k-points, further k-points of its own for the field's response): 47 s on 16 vCPUs (AMD EPYC).", "pydefect, finite-size charge corrections, 12 runs: 1 to 2 s each on 4 vCPUs, summing to 23 s.", "Our DFT code, r²SCAN single point, 4 runs (64 atoms, 1 k-point): from 13 s to 22 s (spin-polarised) on 4 vCPUs (Intel Xeon), summing to 64 s.", "Its runs, timed or not, include those on the perfect crystal, and any on an element, but not those behind its hull of competing phases."]}}